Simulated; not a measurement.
{"formula": "Pr2HfS5", "space_group": "Pnma", "property": "refractive index and optical absorption", "method": {"name": "r²SCAN by independent particles, moved to HSE06's gap, without excitons, local fields, phonons or spin–orbit coupling", "program": "our DFT code", "known_error": "We have no test with 4f electrons held in the core, and in our tests on 54 other crystals with direct gaps over 1.2 eV, it missed the refractive index measured below the gap by 3% on average."}, "notes": ["The 4f electrons of Pr are held in the core, so every transition from or to them is missing, and the real crystal can absorb light below these onsets.", "The onsets share the error of HSE06's gap. In our tests on six semiconductors with 4f electrons in the core, HSE06's gap was narrower than the measured one, mostly an edge of absorption, by 0.35 eV on average and by up to 0.6.", "The remaining notes are on the crystal's structure and ground state.", "Pr is calculated as trivalent, with its 4f electrons held in the core, so their moment and levels are left out. Its PAW file is pslibrary's, regenerated with an added f projector that was set by agreement with VASP.", "The gap in r²SCAN is typically 20 to 30% too narrow, by our tests.", "The ground state's values with spin–orbit coupling are our DFT code's without it, plus the changes that VASP finds in r²SCAN, since our DFT code can't add it with our PAW files that hold 4f electrons in the core."], "caution": "Some of these results are doubtful; see the notes after them.", "structure": {"cell": {"a": 11.625, "b": 8.07, "c": 7.413}, "sites": [["Pr", "8d", 0.1745, 0.0004, 0.0426], ["Hf", "4c", 0.4925, 0.25, 0.0719], ["S", "4c", 0.205, 0.25, 0.3293], ["S", "4c", 0.3148, 0.25, 0.8502], ["S", "4c", 0.4947, 0.25, 0.4401], ["S", "8d", 0.0807, 0.0342, 0.6681]], "relaxed_in": "r²SCAN", "starting_structure": "a calculated one from the Materials Project"}, "values": {"refractive_index_at_long_wavelengths": 2.77, "electronic_permittivity": 7.68, "refractive_index_at_589_nm": 3.0, "refractive_index_at_589_nm_by_polarisation": {"along a": 2.98, "along b": 3.07, "along c": 2.96}, "birefringence_at_long_wavelengths": 0.077, "birefringence_at_589_nm": 0.109, "abbe_number": null, "onset_of_direct_absorption_at_1_per_μm_eV": 2.49, "onset_above_band_gap_eV": 0.7, "onset_of_direct_absorption_at_10_per_μm_eV": 3.22, "direct_absorption_at_589_nm_per_μm": 0.092, "efficiency_of_an_ideal_solar_cell_0.5_μm_thick_by_direct_absorption_percent": 10.5}, "ground_state": {"method": "r²SCAN", "program": "our DFT code", "energy_above_hull_meV_per_atom": 0, "magnetic_order_without_4f_moments": "none"}, "notes_on_the_results": {"notes": ["Every transition is moved up by 0.45 eV, which makes the least direct gap 1.79 eV, as in HSE06. That is also its band gap.", "The transition across r²SCAN's least direct gap, at Γ, is weak: its Kane energy 2|p|²/m is 0.04 eV, as a mean over polarisations (0.00 along a, 0.00 along b and 0.11 along c). The first transition at that point whose mean Kane energy is 1 eV or more lies 1.08 eV higher.", "Direct absorption that is under 1 per μm, but can still matter in a thick piece, begins at the least direct gap of 1.79 eV.", "Some polarisation reaches 1 per μm at 2.40 eV, and at 2.65 eV all of them do, a spread of 0.24 eV. By axis, it is first reached at 2.65 eV along a, 2.40 eV along b and 2.43 eV along c.", "Up to 9 eV, the mean ε₂, smoothed by 0.1 eV, has a peak of 12 at 5.4 eV.", "Light of 589 nm lies above the direct gap, so the index there is the real part of a complex one, which we haven't tested and which can change fast with the wavelength. The mean index rises by 0.2194 from 656 to 486 nm, for an Abbe number of 9.1, which doesn't count, since the crystal absorbs at or near those wavelengths.", "Sunlight (AM1.5G) offers 19.8 mA/cm² above the band gap of 1.79 eV, of which a film 500 nm thick on a mirror, with no reflection at its front, absorbs 7.8. With only the radiative loss of a perfect absorber with that gap, a film's efficiency would be 10.5%."]}, "run_times": {"this_property": ["Our DFT code, HSE06 single point with band energies (32 atoms, 24 k-points, bands at 1 k-point): 7.0 min on 32 vCPUs (AMD EPYC).", "Our DFT code, r²SCAN single point with independent-particle optics (32 atoms, 24 k-points, 12-point k-mesh for the optics, 347 bands, k·p interpolation between the k-points): 4.7 min on 4 vCPUs (AMD EPYC).", "Our DFT code, r²SCAN single point with independent-particle optics (32 atoms, 24 k-points, 1 k-point for the optics, 106 empty bands): 82 s on 4 vCPUs (AMD EPYC).", "Together these used 4.1 vCPU-hours."]}}